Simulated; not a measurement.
{"material": "LuB₂ on 4H-SiC(000-1)", "family": "contacts to silicon carbide", "design": {"semiconductor": "4H-SiC", "face": "(000-1)", "contact": "LuB2"}, "name": "LuB₂ on 4H-SiC(000-1)", "semiconductor": "4H-SiC", "semiconductor_face": "(000-1)", "contact": "LuB2", "contact_structure": "relaxed from COD 1510749", "contact_space_group": "P6/mmm", "spin": "none, so any magnetic order is left out", "terminating_element": null, "segregated_element": null, "method": "Periodic cells of alternating semiconductor and contact, each with two interfaces and its own orientation of the contact, which takes the strain. The learned potential PET-MAD chose each cell's endings and arrangement. Our DFT code then relaxed all but the semiconductor's middle in r²SCAN (PAW, 480 eV). A barrier joins r²SCAN's Fermi level to the bulk's HSE06 band edges through the electrostatic potential in that middle, with spin–orbit coupling in the valence edge. It is the named face's, and the interface energy is the mean of that face's and the opposite one's. The interface energy is against the bulk semiconductor and the strained contact, whose strain energy is the learned potential's, at the chemical potentials given, and against the pure element for any added atoms. A relaxation has settled once its forces are under 0.12 eV/Å and the next step promises under 0.03 eV, or once they are under 0.35 eV/Å and two steps have gained under 0.03 eV.", "check_against_measurements": {"summary": "This method failed its comparison with measurements on such contacts. Against 8 published barriers of cleanly laid or reacted contacts on bare 6H-SiC, it was 0.39 eV off (root mean square), and 0.18 eV too high on average. Seven more, on oxygen-covered 3C-SiC, were 0.71 eV too low. Over all 15, the difference between two contacts was 0.51 eV off, which is worse than the 0.41 eV of predicting none, and had the right sign in only 12 of 23 pairs that differ by 0.2 eV or more. Most compounds, and interface energies, are unchecked. The calculated gaps are 0.11 to 0.14 eV under the measured ones in Hara's thesis (Kyoto University). So these values are this method's, and aren't known to be a real contact's.", "properties": {}}, "known_limit": "Where our DFT code holds a lanthanide's 4f shell in the core, it uses pslibrary's PAW files with an added f projector. That projector was set by agreement with VASP, so a repeat in VASP isn't wholly independent.", "notes": ["with one cell, the barrier is that of the arrangement found, and another search could give a different one", "on this polar face the barrier is rough, as the potential's slope in the semiconductor's middle is followed in a straight line to the face", "the 4f electrons of Lu are held in the core, as for a trivalent atom", "every interface is clean and at 0 K; the search lets the outer 3 to 4 Å of each crystal mix, which for a reactive metal can take up most or all of the contact, as that may be only 11 Å thick", "the search is short and can miss the lowest arrangement, and the barriers have no image lowering or band bending", "the k-mesh is shifted to leave out the zone's centre, so states at a band's very edge aren't sampled; a negative barrier means that the Fermi level lies in the band, and its size is rough", "VASP supplied the band edges' small steps from the k-mesh to the true extrema, and the spin–orbit shift", "the search could add or remove outer atoms, so the element that meets the contact needn't be the one that usually ends this face"], "electron_barrier_eV": 1.08, "hole_barrier_eV": 2.06, "hse06_band_gap_eV": 3.14, "interface_energy_J_per_m2": 1.09, "values_are": "means over the cells", "cells_without_a_result": 0, "barrier_standard_error_eV": 0.27, "barrier_standard_error_is": "from the 0.27 eV by which such a contact's cells usually scatter", "chemical_potentials_against_the_elements_eV": {"Si": -0.36, "C": -0.36, "Lu": -1.19, "B": -0.59}, "cells": [{"contact_face": "(0001)", "contact_strains_percent": [-4.9, -4.9], "area_angstrom2": 24.6, "formula": "C27B18Lu12Si27", "electron_barrier_eV": 1.08, "hole_barrier_eV": 2.06, "interface_energy_J_per_m2": 1.09, "rough_electron_barrier_at_the_opposite_face_eV": 1.35, "k_mesh": [6, 6, 1], "largest_force_eV_per_angstrom": 0.067, "relaxation_settled": true, "thickest_mixed_layer_angstrom": 0.0, "contact_atoms": 30, "contact_atoms_over_3.6_angstrom_from_the_semiconductors": 24, "structure_from_the_learned_potential": {"lattice_angstrom": [[4.614, 2.664, 0.0], [-4.614, 2.664, 0.0], [-1.553, 0.877, 36.077]], "species": ["B", "B", "B", "B", "B", "B", "Lu", "Lu", "Lu", "Si", "Si", "Si", "C", "C", "C", "Si", "Si", "Si", "C", "C", "C", "Si", "Si", "Si", "C", "C", "C", "Si", "Si", "Si", "C", "C", "C", "Si", "Si", "Si", "C", "C", "C", "Si", "Si", "Si", "C", "C", "C", "Si", "Si", "Si", "C", "C", "C", "Si", "Si", "Si", "C", "C", "C", "Si", "Si", "Si", "C", "C", "C", "Lu", "Lu", "Lu", "B", "B", "B", "B", "B", "B", "Lu", "Lu", "Lu", "B", "B", "B", "B", "B", "B", "Lu", "Lu", "Lu"], "cartesian_positions_angstrom": [[1.551, 2.673, -14.578], [0.013, 5.337, -14.578], [-1.525, 2.673, -14.578], [0.014, 1.786, -14.573], [-1.524, 4.449, -14.573], [1.552, 4.449, -14.573], [0.015, 3.565, -12.7], [-3.061, 3.565, -12.7], [3.091, 3.565, -12.7], [-1.537, 2.667, -10.363], [1.538, 2.667, -10.363], [-4.613, 2.667, -10.363], [0.001, 3.556, -9.76], [-3.075, 3.556, -9.76], [3.076, 3.555, -9.76], [-0.0, 3.555, -7.865], [-3.076, 3.555, -7.865], [-1.538, 0.892, -7.865], [-1.538, 4.443, -7.258], [1.537, 4.443, -7.258], [-0.001, 1.779, -7.258], [0.0, 1.778, -5.351], [1.538, 4.441, -5.351], [-1.538, 4.441, -5.351], [1.538, 0.889, -4.726], [-1.537, 0.889, -4.726], [0.0, 3.553, -4.726], [1.538, 0.888, -2.832], [-1.538, 0.888, -2.832], [0.0, 3.552, -2.832], [-1.538, 2.664, -2.209], [0.0, 0.0, -2.209], [1.538, 2.664, -2.209], [-1.538, 2.664, -0.315], [0.0, 0.0, -0.315], [1.538, 2.664, -0.315], [1.538, 0.888, 0.315], [-1.538, 0.888, 0.315], [0.0, 3.552, 0.315], [1.538, 0.888, 2.203], [-1.538, 0.888, 2.203], [0.0, 3.552, 2.203], [0.0, 1.776, 2.826], [1.538, 4.44, 2.826], [-1.538, 4.44, 2.826], [-0.0, 1.775, 4.717], [1.537, 4.439, 4.717], [-1.538, 4.439, 4.717], [1.538, 0.887, 5.356], [-1.538, 0.887, 5.356], [-0.001, 3.55, 5.356], [-0.001, 3.548, 7.232], [-1.539, 0.885, 7.232], [1.537, 0.885, 7.232], [1.537, 2.661, 7.865], [-1.539, 2.66, 7.865], [-0.001, -0.003, 7.865], [1.539, 2.663, 9.737], [0.001, -0.001, 9.737], [-1.537, 2.662, 9.737], [-1.538, 0.887, 10.406], [1.538, 0.887, 10.406], [0.0, 3.55, 10.406], [3.075, 1.775, 12.194], [-0.001, 1.775, 12.194], [-3.077, 1.775, 12.194], [-4.614, 2.66, 14.014], [1.537, 2.66, 14.014], [-1.538, 2.66, 14.014], [-0.002, 3.548, 14.028], [-3.077, 3.548, 14.028], [-1.54, 0.884, 14.028], [-0.002, 1.776, 15.902], [-3.078, 1.776, 15.902], [3.074, 1.776, 15.902], [-0.0, -0.002, 17.773], [1.538, 2.662, 17.773], [-1.538, 2.662, 17.773], [-1.539, 0.885, 17.774], [-0.001, 3.549, 17.774], [1.537, 0.885, 17.774], [-0.002, 1.777, 19.644], [-3.077, 1.777, 19.644], [3.074, 1.777, 19.644]]}, "structure_relaxed_in_r2scan": {"lattice_angstrom": [[4.614, 2.664, 0.0], [-4.614, 2.664, 0.0], [-1.54, 0.886, 36.22]], "species": ["B", "B", "B", "B", "B", "B", "Lu", "Lu", "Lu", "Si", "Si", "Si", "C", "C", "C", "Si", "Si", "Si", "C", "C", "C", "Si", "Si", "Si", "C", "C", "C", "Si", "Si", "Si", "C", "C", "C", "Si", "Si", "Si", "C", "C", "C", "Si", "Si", "Si", "C", "C", "C", "Si", "Si", "Si", "C", "C", "C", "Si", "Si", "Si", "C", "C", "C", "Si", "Si", "Si", "C", "C", "C", "Lu", "Lu", "Lu", "B", "B", "B", "B", "B", "B", "Lu", "Lu", "Lu", "B", "B", "B", "B", "B", "B", "Lu", "Lu", "Lu"], "cartesian_positions_angstrom": [[1.539, 2.66, -14.605], [0.002, 5.323, -14.605], [-1.536, 2.66, -14.605], [0.002, 1.778, -14.606], [-1.536, 4.442, -14.606], [1.539, 4.442, -14.606], [0.002, 3.548, -12.751], [-3.074, 3.548, -12.751], [3.078, 3.548, -12.751], [-1.539, 2.662, -10.399], [1.537, 2.661, -10.399], [-4.614, 2.661, -10.399], [-0.001, 3.549, -9.761], [-3.077, 3.549, -9.761], [3.075, 3.55, -9.761], [-0.001, 3.55, -7.874], [-3.076, 3.55, -7.874], [-1.539, 0.886, -7.874], [-1.539, 4.438, -7.25], [1.537, 4.438, -7.251], [-0.001, 1.774, -7.251], [-0.001, 1.775, -5.355], [1.537, 4.439, -5.355], [-1.539, 4.439, -5.355], [1.537, 0.887, -4.721], [-1.539, 0.887, -4.721], [-0.001, 3.551, -4.721], [1.538, 0.888, -2.832], [-1.538, 0.888, -2.832], [0.0, 3.552, -2.832], [-1.538, 2.664, -2.209], [0.0, 0.0, -2.209], [1.538, 2.664, -2.209], [-1.538, 2.664, -0.315], [0.0, 0.0, -0.315], [1.538, 2.664, -0.315], [1.538, 0.888, 0.315], [-1.538, 0.888, 0.315], [0.0, 3.552, 0.315], [1.538, 0.888, 2.203], [-1.538, 0.888, 2.203], [0.0, 3.552, 2.203], [0.0, 1.776, 2.826], [1.538, 4.44, 2.826], [-1.538, 4.44, 2.826], [0.0, 1.776, 4.72], [1.538, 4.44, 4.72], [-1.537, 4.44, 4.72], [1.538, 0.889, 5.356], [-1.538, 0.889, 5.357], [0.0, 3.552, 5.357], [0.0, 3.552, 7.244], [-1.538, 0.889, 7.244], [1.538, 0.888, 7.244], [1.539, 2.664, 7.868], [-1.538, 2.665, 7.868], [-0.0, 0.0, 7.868], [1.538, 2.664, 9.76], [-0.0, -0.0, 9.76], [-1.538, 2.664, 9.76], [-1.538, 0.888, 10.42], [1.538, 0.888, 10.42], [-0.0, 3.552, 10.42], [3.076, 1.77, 12.217], [-0.0, 1.77, 12.217], [-3.076, 1.77, 12.217], [-4.614, 2.663, 14.036], [1.538, 2.663, 14.036], [-1.538, 2.663, 14.036], [-0.0, 3.547, 14.049], [-3.076, 3.547, 14.049], [-1.538, 0.883, 14.049], [-0.0, 1.773, 15.937], [-3.076, 1.773, 15.937], [3.076, 1.773, 15.937], [-0.0, 0.009, 17.83], [1.538, 2.673, 17.83], [-1.538, 2.673, 17.83], [-1.538, 0.872, 17.829], [-0.0, 3.536, 17.829], [1.538, 0.872, 17.829], [-0.0, 1.773, 19.716], [-3.076, 1.773, 19.716], [3.076, 1.773, 19.716]]}}], "notes_on_the_results": {"notes": ["the chemical potentials given are in the middle of the range that the two crystals allow; the search could add or remove atoms at those, as if from a reservoir, and the interface energy includes what that gained; had the two crystals been their only source, with pure elements left over, the same cells would give about 2.2 J/m², or less if those elements reacted in turn"]}, "run_times": ["structure search with the learned potential PET-MAD, 3 runs (84 to 252 atoms): 520 to 1,335 s each on 16 vCPUs (AMD EPYC).", "r²SCAN relaxation in our DFT code (84 atoms): 142 s on 16 vCPUs (AMD EPYC).", "r²SCAN single point in our DFT code (84 atoms): 207 s on 16 vCPUs (Intel Xeon)."]}